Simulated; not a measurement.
{"formula": "C4H7NO4", "space_group": "C2/c", "property": "Bader charges", "method": {"name": "r²SCAN+rVV10, with Bader's analysis of the density", "program": "our DFT code", "known_error": "In our tests on over 100 crystals, our DFT code's and VASP's mean charges of an element differed by 0.01 e in the median, and by about 0.3 e at most, in perchlorates, where our DFT code's match a calculation with all the electrons."}, "notes": ["Sites are numbered by element in the order of the structure's list, and are given only where an element's atoms differ by 0.05 e or more.", "A Bader charge is not an oxidation state: in a salt it's usually smaller, and in an alloy it also counts how the atoms share the space.", "Our own script averages the atoms' charges, and gives any maximum of the density on a bond between two like atoms of a non-metal or metalloid to those atoms.", "The remaining notes are on the crystal's structure and ground state.", "In a crystal of molecules, the gap in r²SCAN+rVV10 was typically 35 to 45% narrower than by G₀W₀ in our tests."], "structure": {"cell": {"a": 17.566, "b": 7.167, "c": 9.031, "beta": 116.58}, "sites": [["C", "8f", 0.0061, 0.2518, 0.4922], ["C", "8f", 0.0975, 0.249, 0.5216], ["C", "8f", 0.1537, 0.1327, 0.6718], ["C", "8f", 0.2447, 0.1171, 0.6923], ["H", "8f", 0.0995, 0.1907, 0.4118], ["H", "8f", 0.0932, 0.207, 0.8164], ["H", "8f", 0.1068, 0.3387, 0.154], ["H", "8f", 0.1211, 0.3919, 0.5306], ["H", "8f", 0.1283, -0.0089, 0.654], ["H", "8f", 0.1804, 0.3372, 0.8567], ["H", "8f", 0.1894, 0.1165, 0.9249], ["O", "8f", 0.0178, 0.1692, 0.9172], ["O", "8f", 0.0448, 0.3475, 0.1386], ["O", "8f", 0.1965, 0.3233, 0.1742], ["O", "8f", 0.2454, 0.4577, 0.4234], ["N", "8f", 0.1538, 0.2048, 0.8262]], "relaxed_in": "r²SCAN+rVV10", "starting_structure": "a measured one from the Crystallography Open Database"}, "values": {"mean_charges_e": {"C": 0.94, "H": 0.35, "O": -1.26, "N": -1.17}, "charges_of_unlike_sites_e": {"C1": 1.69, "C2": 0.0, "C3": 0.3, "C4": 1.76, "H1": 0.09, "H2": 0.51, "H3": 0.65, "H4": 0.09, "H5": 0.1, "H6": 0.51, "H7": 0.52}, "mean_basin_volumes_Å3": {"C": 6.1, "H": 3.6, "O": 16.0, "N": 12.3}}, "ground_state": {"method": "r²SCAN+rVV10", "program": "our DFT code", "energy_above_hull_meV_per_atom": 108, "magnetic_order": "none"}, "run_times": {"this_property": ["Our DFT code, r²SCAN+rVV10 single point with Bader charges (64 atoms, 100 k-points): 15 s on 16 vCPUs (AMD EPYC)."]}}